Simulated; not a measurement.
{"formula": "Sc3Ti4", "space_group": "P6_3/m", "property": "magnetic moments under pressure", "method": {"name": "r²SCAN, from cells of slightly less and more volume with the shape and atoms relaxed, at 0 K", "program": "dft", "known_error": "In our tests of r²SCAN on three strongly magnetic metals, the net moment's fall with pressure was within 12% of the measured one in two of them, but three times too small in YFe₂, and in 29 crystals whose d ln m/d ln V was 1 or more, another meta-GGA found no magnetic order in half, and typically differed by a factor of two in the rest."}, "caution": "The crystal's structure or ground state is in some doubt; see the notes after the results.", "values": {"log_moment_slope_with_log_volume": 5.74, "hydrostatic_bulk_modulus_GPa": 74.4}, "structure": {"cell": {"a": 8.257, "c": 4.803}, "sites": [["Sc", "6h", 0.0593, 0.2565, 0.25], ["Ti", "2c", "1/3", "2/3", 0.25], ["Ti", "6h", 0.498, 0.3923, 0.25]], "relaxed_in": "r²SCAN", "starting_structure": "a calculated one from the Open Quantum Materials Database"}, "ground_state": {"method": "r²SCAN", "program": "dft", "energy_above_hull_meV_per_atom": 83, "magnetic_order": "antiferromagnetic"}, "notes_on_the_results": {"notes": ["With 2% less and more volume (steps of 0.02 in ln V), and the shape and atoms relaxed, in the same magnetic order, the pressure changes by +1.54 and −1.43 GPa, which is a bulk modulus of 74.4 GPa. Each 1% of volume changes a by 0.33% and c by 0.34%.", "The integral of the spin density's size, which is 0.52 μB per atom, changes by −11.76% when squeezed and by +11.21% when stretched, so d ln m/d ln V is 5.74.", "The remaining notes are on the crystal's structure and ground state.", "DFT often gives a metal weak moments that the real one lacks, so this one's may not be real.", "In its magnetic order, a distortion strains the crystal by up to 0.4% and shifts atoms by up to 0.02 Å, which is averaged out in the structure that is given."]}, "run_times": {"this_property": ["r²SCAN relaxation in a fixed cell, 9 runs (28 atoms, 162 k-points, spin-polarised): from 1.8 min (3 steps) to 3.1 min (5 steps) on 16 vCPUs, summing to 22 min."]}}